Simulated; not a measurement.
{"film": "amorphous Ga₂O₃", "defect": "one added H", "method": "Plane-wave PAW DFT in VASP 6.6.1, with the potentials In_d, Ga_d_GW, Zn, O and H, at 450 eV, in a periodic amorphous cell of about 72 metal atoms, made self-consistent at the one k-point (¼, ¼, ¼). Each run begins with a rough one in PBEsol, which in a charged cell gives a BRMIX warning, as it starts from neutral atoms. Every run is a single point at a structure that r²SCAN relaxed in our DFT code, in a cell that a learned potential had quenched. A defect's structure is a minimum from a search about one site. It needn't be the lowest there, nor its charge the stable one. The cell has one defect for about 100 O, and a uniform background cancels any charge. Its O are matched to the perfect film's by the least movement, which also names any vacant site, and a distance from the defect is from the nearest of that site and its H. r²SCAN and LAK are meta-GGAs, and HSE06 is a screened hybrid. A shift is a core electron's binding energy, as XPS sees it, less its element's mean in the perfect cell. An initial-state shift has no hole, and is that of the depth of r²SCAN's 1s level, for the metals too. A shift with the hole comes from the cost in total energy of taking an electron from one atom's O 1s, In 3d, Ga 2p or Zn 2p shell and out of the cell, while the valence electrons relax, without spin, and the atoms and the other core electrons are held. That cost less the 1s level's depth is set against its mean over eight O, or two atoms of that metal, drawn at random from the perfect cell, and the difference is added to the initial-state shift. A defect's cell is aligned with the perfect one on the levels of the half of the atoms that lie furthest from the defect. The atoms described are any hydroxyl's O, the nearest metal to any H on metal and, where electrons are trapped, the nearby metal or pair of metals whose spheres gain most s electrons in r²SCAN. Beside an H, those must also match the metals that hold the electrons in our DFT code. If that leaves no O or no metal, the most changed one is added, which is that within 4 Å whose 1s level the defect moves most, up or down. In, Ga and Zn count as bonded to O within 2.65, 2.35 and 2.5 Å, and to H within 2.45, 2.2 and 2.25, and H to O within 1.3.", "film's_making": "The film is modelled by 8 cubic, periodic and stoichiometric cells of 180 atoms, with no surface and no hydrogen of their own. A learned potential cooled each from a melt, at 10 K/ps from 1,900 to 700 K, at no pressure. r²SCAN relaxed the cells to zero pressure, though a cube keeps a shear stress of about 1 GPa, and aged them: it put a vacancy (neutral, and +2) or a proton at each O, or a hydride beside each metal atom, relaxed, undid that and relaxed again, and kept any form that was over 0.04 eV lower with no O–O or metal–metal bond. A wider search can still find lower ones. A sputtered or ALD film isn't made so, and its structure may differ.", "known_errors": "An initial-state shift can have the wrong sign beside a defect: in our first 450 or so defects, r²SCAN's hole added 0.4 to 1.0 eV at a hydroxyl, and took 0.3 to 1.0 eV from a metal with trapped electrons, 0.2 ± 0.1 from a hydride's metal and 0.1 ± 0.2 from an O beside a vacancy. Beside a charged defect that was alone, with no free carriers, the shifts would be roughly 0.2 eV higher for each positive charge and lower for each negative one, which can be 100% of them, and that isn't added. The few drawn atoms leave the zero of the shifts with a hole unsure by about 0.04 eV, or 8% of a shift of 0.5 eV. In five defects' cells, a cutoff of 600 eV or four k-points moved r²SCAN's shifts by at most 0.01 eV, or 2% of their mean size. Between gases, such shifts were within about 5% of those of PySCF with all electrons, though each metal had only two or three gases. No larger cell was tried, and no second code has repeated a film.", "lab_check": "Against hydroxyls' measured O 1s shifts in eight crystalline hydroxides and oxyhydroxides, r²SCAN's were 14% (0.16 eV) off on average, mostly too small, which passes our bar of 25%. LAK's and HSE06's were 12% off. In amorphous InGaZnO₄, ZnGa₂O₄ and ZnAl₂O₄, seven separations of O 1s from a metal's line, less the same in that metal's own oxide, were 92% (0.23 eV) off in r²SCAN, which misses that bar, though the sources themselves scatter by 0.1 to 0.3 eV. The shifts of metal–metal bonds in GaSe and InSe had the right sign and were 33% too small, but are too few for a test. No shift at a vacancy or a hydride was checked.", "series": "XPS shifts: added H atoms in amorphous Ga₂O₃", "cell": {"name": "cell 1, site 107", "atoms_with_no_defect": "Ga72 O108", "side_Å": 12.95, "film's_density_g/cm³": 5.26}, "charge": "+1", "hydrogen_is": "a hydroxyl", "atoms_within_4_Å_of_the_defect_or_described_below,_by_their_numbers_in_this_cell,_xyz_in_Å": "H 180: 0.00 0.00 0.00; O 158: -0.02 -0.14 -0.97; O 107: -0.14 -0.16 1.95; Ga 22: -0.42 -2.09 -1.14; Ga 54: -1.07 1.13 -1.90; O 175: 0.97 -2.29 0.26; O 100: -1.92 -1.98 -0.01; Ga 44: 0.46 -1.89 1.99; O 147: -0.71 2.74 -0.98; O 90: -2.73 0.81 -1.20; O 96: 1.96 2.37 0.54; O 77: 2.81 -0.21 -1.44; O 103: 2.94 -0.49 1.10; Ga 43: 3.10 0.99 -0.08; Ga 9: -1.13 0.97 2.92; Ga 29: 1.67 0.29 -2.87; Ga 68: 2.77 -1.93 -0.13; Ga 65: 1.11 3.22 -0.88; O 155: -1.91 -1.70 -2.44; O 87: -0.11 0.93 -3.42; O 84: -2.51 1.77 1.87; Ga 37: -3.25 -1.12 -1.19; O 125: 2.02 2.23 -2.16", "about_this_form": ["The film doesn't go back once this defect is undone, so its changes include a lasting rearrangement."], "atoms": [{"line": "O 1s of atom 158", "is": "a hydroxyl's O", "neighbours_(and_how_many_O_each_metal_has)": "Ga at 1.89 Å (4 O), Ga at 1.99 Å (5 O); H at 0.985 Å", "from_the_defect_Å": 0.98, "in_the_perfect_film": "Ga at 1.83 Å (4 O), Ga at 1.83 Å (4 O), Ga at 2.02 Å (6 O)", "moved_from_there_Å": 0.41, "initial-state_shift_in_r²SCAN_eV": 0.68, "of_which_the_change_from_the_perfect_film_eV": 1.26, "shift_with_the_hole_eV": {"r²SCAN": 1.22, "LAK": 1.35, "HSE06": 1.22}}, {"line": "Ga 2p of atom 37", "is": "the most changed metal within 4 Å", "neighbours": "O at 1.92, 1.97, 1.97, 2.00, 2.01 and 2.12 Å; nearest metal Ga at 2.89 Å", "from_the_defect_Å": 3.63, "in_the_perfect_film": "O at 1.88, 1.89, 1.95, 1.96 and 2.04 Å; nearest metal Ga at 2.91 Å", "moved_from_there_Å": 0.33, "initial-state_shift_in_r²SCAN_eV": -0.43, "of_which_the_change_from_the_perfect_film_eV": -0.45, "shift_with_the_hole_eV": {"r²SCAN": -0.46, "LAK": -0.39, "HSE06": -0.49}}], "other_atoms_within_4_Å": {"columns": "the atom (and its neighbours), its distance from the defect in Å, its initial-state shift in r²SCAN, and the change in that from the perfect film, in eV", "rows": ["O 107 (Ga2) 1.97 -0.28 0.36", "Ga 22 (5 O, was 4 O) 2.41 -0.18 0.18", "Ga 54 (4 O) 2.46 0.19 0.39", "O 175 (Ga3) 2.50 -0.27 -0.06", "O 100 (Ga3) 2.76 -0.34 -0.44", "Ga 44 (4 O) 2.78 0.14 0.15", "O 147 (Ga3) 2.99 0.70 0.45", "O 90 (Ga3) 3.09 0.18 -0.28", "O 96 (Ga3) 3.12 0.51 0.02", "O 77 (Ga3) 3.16 -0.36 0.26", "O 103 (Ga3) 3.18 0.18 0.12", "Ga 43 (4 O) 3.26 0.09 0.04", "Ga 9 (4 O) 3.28 0.36 0.17", "Ga 29 (5 O, was 6 O) 3.34 -0.11 0.35", "Ga 68 (5 O) 3.38 -0.28 0.03", "Ga 65 (4 O) 3.51 0.31 0.03", "O 155 (Ga3) 3.54 -0.74 -0.18", "O 87 (Ga3) 3.54 -0.26 0.58", "O 84 (Ga3) 3.60 0.37 0.07", "O 125 (Ga3) 3.70 0.03 0.03"]}, "initial-state_shifts_in_r²SCAN_of_the_cell's_107_O_other_than_a_hydroxyl's": {"mean_change_from_the_perfect_film_of_the_12_within_4_Å_eV": 0.08, "greatest_eV": {"here": 0.87, "at_the_same_sites_in_the_perfect_film": 0.75}, "number_over_+0.8_eV": {"here": 1, "at_the_same_sites_in_the_perfect_film": 0}}, "rough_addition_to_the_shifts_beside_the_defect_if_it_were_alone,_with_no_background_or_free_carriers,_as_a_point_charge_in_the_film's_calculated_static_permittivity_eV": 0.23, "mean_seconds_for_one_hole_on_16_vCPUs,_with_the_last_two_starting_from_r²SCAN's_orbitals": {"the start in PBEsol": 268, "r²SCAN": 343, "LAK": 333, "HSE06": 2616}, "run_times": ["r²SCAN ground state, with core levels and field gradients, in VASP, 2 runs (180 to 181 atoms): 492 to 872 s each on 16 vCPUs (AMD EPYC, Intel Xeon).", "single points with a core hole in r²SCAN, then LAK, then HSE06, in VASP, 2 runs (181 atoms): 2,449 to 4,673 s each on 16 vCPUs (AMD EPYC, Intel Xeon).", "LAK ground state, with core levels and field gradients, in VASP (181 atoms): 1,192 s on 16 vCPUs (AMD EPYC).", "HSE06 ground state, with core levels and field gradients, in VASP (181 atoms): 4,181 s on 16 vCPUs (AMD EPYC)."]}